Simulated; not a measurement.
{"formula": "TlZnInCl4", "space_group": "P2_1/m", "property": "band gap under pressure", "method": {"name": "r²SCAN+rVV10, from cells of slightly less and more volume with the shape and atoms relaxed, at 0 K", "program": "dft", "known_error": "In our tests of r²SCAN on nine mostly stiff crystals without moments, the gap's dE/d ln V was on average 1.0 eV from the measured one and its dE/dP 7 meV per GPa, though a soft crystal's error per GPa can be many times that."}, "notes": ["The slopes leave out spin–orbit coupling, which can change them.", "The remaining notes are on the crystal's structure and ground state.", "Without spin–orbit coupling, the gap in r²SCAN+rVV10 of a halide of Tl or Pb is typically about 10% too narrow.", "With spin–orbit coupling a gap in r²SCAN+rVV10 is usually too narrow, so it needn't be nearer the real one than the gap without."], "structure": {"cell": {"a": 6.594, "b": 6.883, "c": 9.062, "beta": 109.94}, "sites": [["Tl", "2e", 0.1928, 0.25, 0.0271], ["Zn", "2e", 0.8059, 0.25, 0.225], ["In", "2e", 0.3047, 0.25, 0.5795], ["Cl", "2e", 0.5672, 0.25, 0.3512], ["Cl", "2e", 0.643, 0.25, 0.9605], ["Cl", "4f", -0.0343, 0.4943, 0.7044]], "relaxed_in": "r²SCAN+rVV10", "starting_structure": "a calculated one from the Alexandria database"}, "values": {"gap_slope_with_pressure_meV_per_GPa": -131, "gap_slope_with_log_volume_eV": 2.34, "least_direct_gap_slope_with_log_volume_eV": 1.96, "hydrostatic_bulk_modulus_GPa": 17.8}, "ground_state": {"method": "r²SCAN+rVV10", "program": "dft", "energy_above_hull_meV_per_atom": 4, "band_gap_eV": 3.34, "band_gap_with_spin_orbit_eV": 3.1, "magnetic_order": "none"}, "notes_on_the_results": {"notes": ["With 2% less and more volume (steps of 0.02 in ln V), and the shape and atoms relaxed, the pressure changes by +0.38 and −0.33 GPa, which is a bulk modulus of 17.8 GPa. Each 1% of volume changes a by 0.42%, b by 0.34% and c by 0.23%, and the angles too.", "The r²SCAN+rVV10 gap changes by −47 meV when squeezed and by +46 meV when stretched, so dE/d ln V is 2.34 eV and dE/dP is −131.0 meV per GPa.", "The least direct gap changes by −40 meV when squeezed and by +39 meV when stretched, so its dE/d ln V is 1.96 eV and its dE/dP is −110.1 meV per GPa."]}, "run_times": {"this_property": ["r²SCAN+rVV10 relaxation in a fixed cell, 9 runs (14 atoms, 96 k-points): from 10 s (1 step) to 29 s (5 steps) on 16 vCPUs, summing to 2.9 min.", "r²SCAN+rVV10 single point with band energies, 3 runs (14 atoms, 24 k-points, bands at 53 k-points): 10 to 13 s each on 16 vCPUs (Intel Xeon), summing to 35 s.", "Together these used 55 vCPU-minutes."]}}